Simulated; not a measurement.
{"title": "Selective deposition: binding and first reactions of BuCN [pentanenitrile] on amorphous HfO₂ with 6.7 OH per nm²", "notation": "A star marks what is bound to the surface. ·H marks a molecule or ligand that has taken up a hydrogen.", "series": [{"series": "Selective deposition: BuCN [pentanenitrile] on each surface", "what_changes": "the surface"}, {"series": "Selective deposition: each inhibitor on amorphous HfO₂ with 6.7 OH per nm²", "what_changes": "the inhibitor"}], "method": {"slab": "The slab was cut from a glass that the learned potential PET-MAD-S 1.6 quenched from the melt, and that r²SCAN+rVV10 relaxed to zero stress. Its lower part is held, and carries three split water molecules. That potential placed the water, and annealed the slab, and r²SCAN+rVV10 then chose among several forms. For this record DFT relaxed all but the 49 held atoms of the slab's 105 (Hf₂₈H₁₄O₆₃), in a periodic cell of 11.05 by 10.82 Å at 92° (1.19 nm²) that is 32.5 Å high.", "dft": "Plane-wave PAW DFT, with a cutoff of 540 eV (around which the plane waves fade out), the Γ point alone, Gaussian smearing of 0.01 eV and a dipole correction. Each gas is one molecule in a box, at the same cutoff. Structures were converged on r²SCAN+rVV10's own forces, to 0.03 eV/Å unless a doubt says otherwise, by our optimiser, in which a learned potential only chooses the next point. Each energy is then a single point with a search for lower electronic states, magnetic ones included. The values in HSE06-D3(BJ), optB88-vdW, rev-vdW-DF2 and ωB97M-V are such single points on r²SCAN+rVV10's structures, and not those methods' own minima or saddles.", "search_for_poses": "Poses of the whole molecule were proposed by the learned potential PET-MAD-S 1.6.0 and another learned potential, from 240 starts and by brief heating. DFT relaxed 6 of the lowest. The bound state is the lowest that stayed whole, of those and of the reactions' own starts, and a lower one may exist.", "search_for_reactions": "The sorts of reaction were chosen by rule, from the molecule's groups and the face's sites. Each was searched with the potential PET-MAD (PET-MAD-S 1.6, learned from r²SCAN without spin), with D3(BJ) added, from many docked starts at a few sites of each kind and from the lowest poses, by climbing from half-made bonds and by driving them. A second search with a learned potential proposed further paths. DFT followed the likeliest paths of the likeliest sorts, going by their tops and by how firmly their products are held. A product is its own path's, and a lower one may lie at another site. A saddle has a negative curvature in DFT, and was followed down on both sides. No barrier was searched for between the gas, the bound state and a path's own start. A lower path, or another reaction altogether, may exist.", "warnings": "The optimiser's points go through the program's interface for dynamics, which can warn of a trajectory's energy whenever the search jumps to an unrelated structure. A real change of electronic state at a given structure shows against its single point, and is then listed as a doubt.", "states": "All of these are r²SCAN+rVV10's, unless a key names another method. An atom's number is its place in the cell, and a bonded neighbour is any atom within about 1.3 times the sum of the covalent radii, which at a saddle can be a mere contact. Energies count from the surface before the step, with any arriving gas far away. An imaginary wavenumber is from DFT's curvature along a direction that the optimiser's model gave, so its size is a lower limit. A slab's gap and edges are those of the whole thin slab at its k-points, surface states and underside included, so they aren't the material's own. Where a molecule has no bound empty level, its LUMO is a state of its box. The dipole is the whole cell's, and is positive where its positive end is on top. Lists of vibrations hold the other atoms still, and so can give a smaller imaginary one. Positions are those of the molecule and the atoms that hold it, with the vacuum along +z."}, "known_errors": ["This method's transition states missed our check against measurements: r²SCAN+rVV10 put 18 of 19, mostly of small molecules on silicon and metals, lower against the gas than experiments do, and was off by 0.38 eV on average (76% of their mean size, or 3.7 decades in a rate at 250 °C), and rev-vdW-DF2 by 0.30 eV (59%). A second check judged r²SCAN+rVV10's mean errors by pass marks that we fixed beforehand. Its measurements are mostly of small molecules, and its desorptions mostly of weakly bound ones, near 200 K. The 55 free-energy barriers to desorption from metals were 22% off, mostly too high, which passes, but is no better than guessing one value for all (rev-vdW-DF2 was 30% off, mostly too low, and misses). Without Au and Ag r²SCAN+rVV10's error is 32%, which would miss. The 31 on bare oxides and graphite were 18% off, which passes (rev-vdW-DF2 was 29% off, and misses). The 20 prefactors of desorption were 1.5 decades off, mostly too high, which only just passes, but is no better than guessing one value for all. The 16 free-energy barriers to a first reaction on metals were 26% off, mostly too low, which misses (rev-vdW-DF2 was 26% off, mostly too low, and misses). The 14 free-energy barriers to a layer's decomposition on metals were 51% off, mostly too high, which misses, and is no better than guessing one value for all (rev-vdW-DF2 was 50% off, and misses). The worst was four times too high, in a perfect layer that left its fragments no free site, and 3 more layers gave no value. The 10 chances that a precursor reacts at a collision were 4.2 decades off, too high in 8, which misses, and is no better than guessing one value for all (rev-vdW-DF2 was 4.0 decades off, too high in 8, and misses). About half of those references are our estimates from the dose that saturates a face, whereas the calculation is for its best site. The 12 chances that H₂ or CH₄ reacts at a collision with a metal were 1.6 decades off, too high in 12, which passes (rev-vdW-DF2 was 1.0 decades off, too high in 10, and passes). The 43 full layers' densities were 27% off, which misses. On metals the outcome was right for 42 of 43 molecules that react on heating, and 18 of 27 that leave whole, which misses. Another 5 of its slowest cases hadn't ended. No rate was checked for a precursor of Mo, Ru or Hf, on a native oxide, or for any precursor on a layer.", "In r²SCAN+rVV10, 39 bound states moved by 0.02 eV on average (1% of the binding), and by 0.2 eV at most. The tops of 34 fastest reactions moved by 0.11 eV (11% of the barrier): four were lower by 0.1 to 0.5 eV, and three were higher, the worst by 0.8 and 1.2 eV. Once a slower reaction's top fell by 0.5 eV, which made it the fastest. Both searches share their potentials and their rules for sites, so they can miss the same path.", "Outside the rates, energies are electronic ones, extrapolated to no smearing, with no zero-point, thermal or entropy terms and no spin–orbit coupling. They hold for this slab and coverage, and the slab's size wasn't varied for this case.", "The face is one ideal slab, without steps, defects or impurities other than any that its description names, and it carries one such molecule in each cell.", "These are calculated steps on ideal slabs, and no forecast of whether or where a film grows, even where the methods agree. A rule that we built on such steps called 22 of 50 published cases of selective deposition rightly (44%), where always saying “no selectivity” gets 25."], "doubts": ["This is one patch of 1.2 nm² of one glass, whose sites differ from each other and from other patches'."], "binding": {"value": {"quantity": "adsorption energy, which is negative where it binds. With its sign turned it's the barrier to desorption, if none lies in the way of adsorption", "eV": {"r²SCAN+rVV10": -1.18, "HSE06-D3(BJ)": -1.23, "optB88-vdW": -1.19, "rev-vdW-DF2": -0.97, "ωB97M-V": -1.23}, "agreement": "The slab's 5 methods with dispersion agree on the sign, and span 0.26 eV, or 22% of r²SCAN+rVV10's value."}, "relaxed_poses_above_the_lowest_in_r²SCAN+rVV10_eV": "0.00, 0.07, 0.07, 0.19, 0.19, 0.19. These are the relaxations' own energies, before any search for a lower magnetic state.", "held_by": "1 bond between its N and the face's Hf", "shortest_distances_Å": {"its N to the face's Hf": 2.44}, "states": {"the surface alone": {"bonded_neighbours_Å": {"Hf73": "O59 1.95, O63 2.05, O76 2.08, O77 2.09, O66 2.20, O67 2.23"}, "bader_charges_e": {"Hf73": 2.67}, "gap_eV": {"r²SCAN+rVV10": 4.29, "HSE06-D3(BJ)": 5.31}, "band_edges_from_the_vacuum_eV": {"r²SCAN+rVV10": {"highest_filled": -5.69, "lowest_empty": -1.4}, "HSE06-D3(BJ)": {"highest_filled": -6.39, "lowest_empty": -1.07}}, "dipole_e_Å": 0.45}, "the free molecule": {"bonded_neighbours_Å": {"C110": "N111 1.15, C109 1.45", "N111": "C110 1.15"}, "bader_charges_e": {"C110": 0.95, "N111": -1.27}, "homo_lumo_gap_eV": {"r²SCAN+rVV10": 7.72, "HSE06-D3(BJ)": 8.13}}, "the bound molecule": {"bonded_neighbours_Å": {"Hf73": "O59 2.00, O63 2.06, O76 2.07, O77 2.11, O66 2.23, O67 2.29, N111 2.44", "C110": "N111 1.15, C109 1.45", "N111": "C110 1.15, Hf73 2.44"}, "bader_charges_e": {"Hf73": 2.71, "C110": 1.0, "N111": -1.37, "sum over the atoms from the gas": 0.01}, "gap_eV": {"r²SCAN+rVV10": 4.25, "HSE06-D3(BJ)": 5.09}, "dipole_e_Å": 0.82}}, "vibrations": {"method": "r²SCAN+rVV10, harmonic, with imaginary wavenumbers written as negative", "moving_atoms": "C5H9N", "zero_point_energy_less_the_reactants_eV": 0.04, "wavenumbers_per_cm": [3087, 3086, 3077, 3058, 3029, 3023, 3015, 3009, 2992, 2334, 1507, 1495, 1489, 1473, 1426, 1399, 1390, 1349, 1333, 1317, 1264, 1240, 1124, 1115, 1070, 1022, 934, 929, 834, 821, 744, 595, 403, 395, 280, 279, 239, 187, 159, 129, 104, 81, 79, 60, 41]}, "positions_Å": "O59 7.00 -0.36 13.54; O63 8.85 1.71 14.20; O66 6.52 1.87 15.06; O67 8.24 -2.07 14.87; Hf73 7.94 0.17 15.23; O76 9.95 -0.31 15.37; O77 6.41 -0.20 16.64; C106 11.48 5.36 19.40; C107 10.43 4.27 19.21; C108 9.18 4.82 18.54; C109 8.03 3.82 18.43; C110 8.34 2.62 17.67; N111 8.52 1.67 17.06; H112 11.13 6.14 20.07; H113 12.41 4.95 19.80; H114 11.71 5.84 18.44; H115 10.16 3.84 20.19; H116 10.83 3.45 18.61; H117 9.44 5.20 17.55; H118 8.80 5.68 19.09; H119 7.15 4.27 17.96; H120 7.72 3.50 19.43"}, "reactions": [{"sort": "addition of the face's O–H across its C≡N bond", "equation": "O–H* + BuCN → O–(BuCN·H)*", "reacting_bonds": {"where_the_path's_search_began": "at an OH bonded to one Hf, with the proton of a neighbour, an OH bonded to one Hf", "bonds_to_form": ["H101–N111", "C110–O103"], "bonds_to_break": ["O100–H101"], "pairs_that_the_search_drew_together": ["H104–O100"], "bonds_free_to_break_or_stay": ["O103–H104"]}, "outcome": "Two saddles were found on the path.", "values": [{"quantity": "barrier, from the bound molecule to the highest saddle", "eV": {"r²SCAN+rVV10": 1.34, "HSE06-D3(BJ)": 1.39, "optB88-vdW": 1.45, "rev-vdW-DF2": 1.32, "ωB97M-V": 1.63}, "agreement": "The slab's 5 methods with dispersion span 0.31 eV, or 23% of r²SCAN+rVV10's value."}, {"quantity": "energy of the highest saddle, from the reactants apart", "eV": {"r²SCAN+rVV10": 0.16, "HSE06-D3(BJ)": 0.16, "optB88-vdW": 0.25, "rev-vdW-DF2": 0.36, "ωB97M-V": 0.41}, "agreement": "The slab's 5 methods with dispersion agree on the sign, and span 0.25 eV, or 156% of r²SCAN+rVV10's value."}, {"quantity": "reaction energy with all the products on the surface, from the reactants apart", "eV": {"r²SCAN+rVV10": -1.27, "HSE06-D3(BJ)": -1.34, "optB88-vdW": -1.16, "rev-vdW-DF2": -1.0, "ωB97M-V": -1.19}, "agreement": "The slab's 5 methods with dispersion agree on the sign, and span 0.34 eV, or 27% of r²SCAN+rVV10's value."}], "states": [{"state": "the path's start", "is": "a minimum", "energy_eV": -0.89, "lengths_Å": {"H101–N111": 3.12, "C110–O103": 3.06, "O100–H101": 0.96, "H104–O100": 3.46, "O103–H104": 0.96}, "bonded_neighbours_Å": {"O100": "H101 0.96, Hf71 2.05", "H101": "O100 0.96", "O103": "H104 0.96, Hf55 2.04", "H104": "O103 0.96", "C110": "N111 1.15, C109 1.45", "N111": "C110 1.15, Hf71 2.37"}, "bader_charges_e": {"O100": -1.25, "H101": 0.56, "O103": -1.26, "H104": 0.55, "C110": 1.02, "N111": -1.36, "sum over the atoms from the gas": 0.02}, "gap_eV": {"r²SCAN+rVV10": 4.19, "HSE06-D3(BJ)": 4.85}, "dipole_e_Å": 1.03, "other_bonds_since_the_reactants": "Hf71–N111 formed"}, {"state": "saddle 1", "is": "a saddle", "energy_eV": 0.16, "lengths_Å": {"H101–N111": 2.68, "C110–O103": 1.48, "O100–H101": 0.97, "H104–O100": 1.26, "O103–H104": 1.19}, "angles_deg": {"O100–H101–N111": 82, "H104–O103–C110": 97}, "imaginary_wavenumber_per_cm": 634, "bonded_neighbours_Å": {"O100": "H101 0.97, Hf71 2.24", "H101": "O100 0.97", "O103": "H104 1.19, C110 1.48, Hf55 2.18", "H104": "O103 1.19", "C110": "N111 1.23, O103 1.48, C109 1.51", "N111": "C110 1.23, Hf71 2.19"}, "bader_charges_e": {"O100": -1.23, "H101": 0.55, "O103": -1.18, "H104": 0.62, "C110": 1.21, "N111": -1.47, "sum over the atoms from the gas": -0.19}, "gap_eV": {"r²SCAN+rVV10": 3.53, "HSE06-D3(BJ)": 4.43}, "dipole_e_Å": 0.59, "other_bonds_since_the_reactants": "Hf71–N111 formed"}, {"state": "intermediate 1", "is": "a minimum", "energy_eV": -0.62, "lengths_Å": {"H101–N111": 2.47, "C110–O103": 1.35, "O100–H101": 0.97, "H104–O100": 0.99, "O103–H104": 3.99}, "other_bonds_since_the_reactants": "Hf71–N111 formed"}, {"state": "saddle 2", "is": "a saddle", "energy_eV": -0.36, "lengths_Å": {"H101–N111": 1.36, "C110–O103": 1.32, "O100–H101": 1.17, "H104–O100": 0.97, "O103–H104": 3.63}, "angles_deg": {"O100–H101–N111": 150, "H104–O103–C110": 86}, "imaginary_wavenumber_per_cm": 885, "bonded_neighbours_Å": {"O100": "H104 0.97, H101 1.17, Hf71 2.37", "H101": "O100 1.17, Hf71 2.18", "O103": "C110 1.32, Hf55 2.09", "H104": "O100 0.97", "C110": "N111 1.29, O103 1.32, C109 1.52", "N111": "C110 1.29, Hf71 2.15"}, "bader_charges_e": {"O100": -1.26, "H101": 0.55, "O103": -1.28, "H104": 0.59, "C110": 1.42, "N111": -1.51, "sum over the atoms from the gas": -0.02}, "gap_eV": {"r²SCAN+rVV10": 3.81, "HSE06-D3(BJ)": 4.81}, "dipole_e_Å": 0.48, "other_bonds_since_the_reactants": "Hf71–N111 formed"}, {"state": "the path's end", "is": "a minimum", "energy_eV": -1.27, "lengths_Å": {"H101–N111": 1.02, "C110–O103": 1.3, "O100–H101": 2.08, "H104–O100": 0.97, "O103–H104": 3.98}, "bonded_neighbours_Å": {"O100": "H104 0.97, Hf71 2.10", "H101": "N111 1.02", "O103": "C110 1.30, Hf55 2.15", "H104": "O100 0.97", "C110": "N111 1.30, O103 1.30, C109 1.50", "N111": "H101 1.02, C110 1.30, Hf71 2.38"}, "bader_charges_e": {"O100": -1.28, "H101": 0.39, "O103": -1.29, "H104": 0.58, "C110": 1.41, "N111": -1.33, "sum over the atoms from the gas": 0.18}, "gap_eV": {"r²SCAN+rVV10": 4.27, "HSE06-D3(BJ)": 5.38}, "dipole_e_Å": 0.44, "other_bonds_since_the_reactants": "Hf71–N111 formed"}], "vibrations_at_its_top": {"method": "r²SCAN+rVV10, harmonic, with imaginary wavenumbers written as negative", "moving_atoms": "C5H11NO2", "zero_point_energy_less_the_reactants_eV": -0.0, "wavenumbers_per_cm": [3761, 3109, 3062, 3049, 3033, 3019, 3008, 2990, 2977, 2967, 1783, 1643, 1492, 1482, 1470, 1462, 1460, 1446, 1391, 1371, 1368, 1358, 1305, 1259, 1219, 1119, 1101, 1088, 1027, 971, 931, 905, 821, 774, 762, 746, 699, 673, 592, 558, 472, 431, 395, 364, 340, 313, 262, 253, 224, 189, 174, 134, 102, 85, 63, 54, -608]}, "positions_Å": {"saddle 1": "Hf55 4.21 4.76 16.69; Hf71 7.46 6.66 15.53; O100 6.16 7.83 16.92; H101 6.76 8.19 17.58; O103 5.45 5.83 18.13; H104 5.68 6.85 17.55; C106 8.83 2.65 17.67; C107 8.48 2.62 19.16; C108 8.33 3.99 19.84; C109 6.99 4.69 19.62; C110 6.86 5.41 18.30; N111 7.74 5.70 17.49; H112 9.72 3.26 17.50; H113 9.06 1.63 17.32; H114 8.04 3.07 17.05; H115 9.28 2.08 19.68; H116 7.58 2.02 19.32; H117 9.13 4.65 19.50; H118 8.45 3.84 20.91; H119 6.85 5.46 20.39; H120 6.15 4.01 19.77", "the path's end": "Hf55 4.18 4.62 16.75; Hf71 7.32 6.78 15.44; O100 5.77 8.09 15.96; H101 6.36 7.33 17.80; O103 5.38 5.31 18.39; H104 4.93 7.99 15.48; C106 9.74 2.33 17.60; C107 9.88 3.38 18.70; C108 9.06 4.64 18.47; C109 7.57 4.34 18.36; C110 6.66 5.53 18.20; N111 7.14 6.67 17.81; H112 9.86 2.78 16.61; H113 10.47 1.53 17.69; H114 8.74 1.87 17.62; H115 10.94 3.66 18.79; H116 9.61 2.93 19.66; H117 9.40 5.15 17.57; H118 9.22 5.35 19.29; H119 7.23 3.79 19.25; H120 7.37 3.69 17.50"}}], "rates": {"about": "Rates are by transition-state theory, from each named method's energies on r²SCAN+rVV10's structures, with a value for each temperature. The spread is the range of the methods' logarithms. rev-vdW-DF2 and optB88-vdW are close kin, so their agreement shows little. Gases are ideal, with their translation, rigid rotation, symmetry number and spin. Calculated vibrations are r²SCAN+rVV10's harmonic ones, of the whole molecule and of the surface's light atoms that it engages. A small imaginary one counts as real, and any under 50 cm⁻¹ is raised to that. Every site is taken to cover 0.2 nm², to match the calculated one, to ignore its neighbours and to trap each molecule that strikes it while it's empty. Desorption follows from that by detailed balance. “At once” marks a constant over kT/h, about 10¹³ s⁻¹, where this theory fails and no spread is given. A reaction's rate is how fast an unreacted site is converted for good, if that were its only reaction. A product can fall back until its by-product leaves, or until a further step uses it up, which is assumed to take a second. Only the time that a site spends unreacted is counted, so a rate can exceed that step's. The rate includes the wait for a molecule, so it can't exceed the collisions, and methods that all reach that limit may still differ on the barrier. Tunnelling, other conformers and a weakly bound molecule's free gliding are left out, so the spread isn't the whole error. These are single steps on an ideal face, and not rates of growth.", "celsius": [150, 250, 350, 450], "gas_pressure_Pa": 10, "log10_collisions_with_a_site_per_second": [4.4, 4.4, 4.4, 4.3], "the_whole_molecule": {"vibrations": "calculated", "entropy_of_adsorption_J_per_mol_K_at_250_C_and_1_bar": -184, "desorption": {"log10_prefactor_per_second_at_250_C": 17.8, "arrhenius_activation_energy_eV_at_250_C": {"r²SCAN+rVV10": 1.07, "rev-vdW-DF2": 0.86, "optB88-vdW": 1.08, "HSE06-D3(BJ)": 1.12, "ωB97M-V": 1.12}, "log10_rate_constant_per_second": {"r²SCAN+rVV10": [5.0, 7.5, 9.1, 10.3], "rev-vdW-DF2": [7.6, 9.5, 10.8, 11.8], "optB88-vdW": [4.8, 7.3, 9.0, 10.2], "HSE06-D3(BJ)": [4.4, 7.0, 8.7, 9.9], "ωB97M-V": [4.4, 7.0, 8.7, 9.9], "spread": [3.2, 2.5, 2.1, 1.9]}}, "log10_share_of_sites_taken_if_it_did_not_react": {"r²SCAN+rVV10": [-0.7, -3.1, -4.7, -5.9], "rev-vdW-DF2": [-3.1, -5.1, -6.5, -7.4], "optB88-vdW": [-0.5, -2.9, -4.6, -5.8], "HSE06-D3(BJ)": [-0.3, -2.6, -4.3, -5.6], "ωB97M-V": [-0.3, -2.6, -4.4, -5.6], "spread": [2.8, 2.5, 2.2, 1.8]}}, "reactions": [{"equation": "O–H* + BuCN → O–(BuCN·H)*", "note": "By r²SCAN+rVV10 at 350 °C its product mostly falls back, so its rate rests on the assumed further step, and would be higher if that is quicker.", "vibrations": "calculated", "over_its_transition_state_from_the_bound_molecule": {"log10_prefactor_per_second_at_250_C": 10.6, "arrhenius_activation_energy_eV_at_250_C": {"r²SCAN+rVV10": 1.24, "rev-vdW-DF2": 1.22, "optB88-vdW": 1.34, "HSE06-D3(BJ)": 1.29, "ωB97M-V": 1.53}, "log10_rate_constant_per_second": {"r²SCAN+rVV10": [-4.2, -1.4, 0.6, 1.9], "rev-vdW-DF2": [-3.9, -1.2, 0.7, 2.1], "optB88-vdW": [-5.4, -2.4, -0.3, 1.2], "HSE06-D3(BJ)": [-4.8, -1.8, 0.1, 1.6], "ωB97M-V": [-7.7, -4.2, -1.8, -0.1], "spread": [3.8, 3.0, 2.5, 2.2]}}, "log10_reverse_rate_constant_per_second": {"r²SCAN+rVV10": [-2.8, 0.2, 2.2, 3.7], "rev-vdW-DF2": [-1.8, 1.0, 2.9, 4.3], "optB88-vdW": [-2.6, 0.4, 2.4, 3.8], "HSE06-D3(BJ)": [-3.5, -0.4, 1.7, 3.3], "ωB97M-V": [-4.8, -1.4, 0.9, 2.5], "spread": [3.0, 2.4, 2.0, 1.8]}, "log10_rate_of_first_reaching_its_product_per_site_per_second": {"r²SCAN+rVV10": [-4.8, -4.4, -4.2, -4.0], "rev-vdW-DF2": [-7.1, -6.3, -5.8, -5.4], "optB88-vdW": [-6.0, -5.3, -4.9, -4.6], "HSE06-D3(BJ)": [-5.1, -4.4, -4.2, -4.0], "ωB97M-V": [-8.0, -6.8, -6.2, -5.7], "spread": [3.2, 2.4, 2.0, 1.7]}, "log10_rate_per_site_per_second": {"r²SCAN+rVV10": [-4.8, -4.8, -6.4, -7.7], "rev-vdW-DF2": [-7.1, -7.3, -8.6, -9.6], "optB88-vdW": [-6.0, -5.8, -7.3, -8.5], "HSE06-D3(BJ)": [-5.1, -4.6, -5.9, -7.3], "ωB97M-V": [-8.0, -6.8, -7.1, -8.3], "spread": [3.2, 2.7, 2.7, 2.3]}}]}, "run_times": ["placing of the adsorbate's starts, by geometry alone: 4 s on 4 vCPUs (AMD EPYC).", "relaxations with a learned potential, and not DFT, 2 runs (120 atoms): 4 to 49 s each on one shared H100.", "anneals by molecular dynamics, and relaxations with a learned potential, and not DFT, 2 runs (120 atoms): 32 to 66 s each on one shared H100.", "search for poses with the learned potential PET-MAD-S 1.6.0 and D3 (120 atoms): 1,908 s on 16 vCPUs (AMD EPYC).", "r²SCAN+rVV10 relaxation, with the learned potential PET-MAD choosing the steps, 9 runs (105 to 120 atoms): 46 to 371 s each on 16 vCPUs (AMD EPYC, Intel Xeon).", "r²SCAN+rVV10 single point, with a search for lower electronic states, 9 runs (105 to 120 atoms): 84 to 446 s each on 16 vCPUs (AMD EPYC, Intel Xeon).", "r²SCAN+rVV10 relaxation of a molecule in the DFT code, with the learned potential PET-MAD choosing the steps (15 atoms): 28 s on 8 vCPUs (AMD EPYC).", "r²SCAN+rVV10 single point of a molecule in the DFT code, with a search for lower electronic states (15 atoms): 35 s on 8 vCPUs (AMD EPYC).", "search for the step's paths with the learned potential PET-MAD and D3(BJ) (120 atoms): 6,554 s on 16 vCPUs (AMD EPYC).", "first guesses at the step's saddles with the learned potential PET-MAD and D3(BJ) (120 atoms): 856 s on 16 vCPUs (AMD EPYC).", "searches for saddles and their ends with a learned potential, and not DFT, 3 runs (120 atoms): 33 to 206 s each on one shared H100.", "turning groups about their bonds, with no energies: 3 s on 4 vCPUs (Intel Xeon).", "checks of the proposed structures with the learned potential PET-MAD and D3(BJ) (120 atoms): 240 s on 8 vCPUs (AMD EPYC).", "r²SCAN+rVV10 search for saddles and their ends in the DFT code, with the learned potential PET-MAD choosing the steps (120 atoms): 1,407 s on 32 vCPUs (Intel Xeon).", "rev-vdW-DF2 single point of a molecule in the DFT code, with a search for lower electronic states (15 atoms): 61 s on 8 vCPUs (Intel Xeon).", "optB88-vdW single point of a molecule in the DFT code, with a search for lower electronic states (15 atoms): 59 s on 8 vCPUs (Intel Xeon).", "HSE06-D3(BJ) single point of a molecule in the DFT code, with a search for lower electronic states (15 atoms): 80 s on 8 vCPUs (Intel Xeon).", "ωB97M-V single point of a molecule in the DFT code, with a search for lower electronic states (15 atoms): 304 s on 8 vCPUs (Intel Xeon).", "rev-vdW-DF2 single point, with a search for lower electronic states, 2 runs (105 to 120 atoms): 45 to 75 s each on 16 vCPUs (AMD EPYC).", "optB88-vdW single point, with a search for lower electronic states, 2 runs (105 to 120 atoms): 53 to 89 s each on 16 vCPUs (AMD EPYC, Intel Xeon).", "HSE06-D3(BJ) single point, with a search for lower electronic states (105 atoms): 22 s on one H200.", "ωB97M-V single point, with a search for lower electronic states (105 atoms): 43 s on one H200.", "rev-vdW-DF2 single points on 4 structures in the DFT code, with a search for lower electronic states (120 atoms): 892 s on 16 vCPUs (Intel Xeon).", "optB88-vdW single points on 4 structures in the DFT code, with a search for lower electronic states (120 atoms): 731 s on 16 vCPUs (Intel Xeon).", "HSE06-D3(BJ) single points on 4 structures in the DFT code, with a search for lower electronic states (120 atoms): 1,742 s on 16 vCPUs (AMD EPYC).", "ωB97M-V single points on 4 structures in the DFT code, with a search for lower electronic states (120 atoms): 6,859 s on 16 vCPUs (AMD EPYC).", "r²SCAN+rVV10 force constants by finite differences in the DFT code, 7 runs (105 to 120 atoms): 387 to 1,104 s each on 16 vCPUs (AMD EPYC, Intel Xeon).", "r²SCAN+rVV10 force constants by finite differences in the DFT code (15 atoms): 832 s on 8 vCPUs (Intel Xeon).", "HSE06-D3(BJ) single point, with a search for lower electronic states (120 atoms): 1,291 s on 16 vCPUs (Intel Xeon).", "ωB97M-V single point, with a search for lower electronic states (120 atoms): 4,395 s on 16 vCPUs (Intel Xeon)."]}